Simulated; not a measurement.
{"formula": "PSeCl", "space_group": "C2/m", "property": "relaxed structure and formation energy", "method": {"name": "r²SCAN+rVV10", "program": "dft", "known_error": "On crystals of molecules or chains in our tests, it missed measured formation enthalpies by 0.07 eV per atom and volumes by 3% on average. Its competing phases and elements may have used any of our builds. Put on one zero, their energies agreed within 0.13 meV per atom in nine of ten, but about one magnetic run in fifty ended in another state."}, "notes": ["DFT took every step of the relaxation. No distortion of lower symmetry was looked for, except any that an order of spins or orbitals brings, so the crystal may be unstable against one.", "The hull is built from a list of measured and predicted phases of these elements, in the same method. Most of those were relaxed by a learned potential and then loosely by DFT, which in a few left the potential's cell as it was.", "The gap in r²SCAN+rVV10 is typically 20 to 30% too narrow, by our tests."], "caution": "Some of these results are doubtful; see the notes after them.", "structure": {"cell": {"a": 18.337, "b": 3.333, "c": 5.221, "beta": 97.32}, "sites": [["P", "4i", 0.0893, 0, 0.0447], ["Se", "4i", 0.4043, 0, 0.2544], ["Cl", "4i", 0.1945, 0, 0.2443]], "relaxed_in": "r²SCAN+rVV10", "before_relaxation": {"source": "a calculated one from the Alexandria database", "space_group": "P-1", "cell": {"a": 3.364, "b": 7.098, "c": 9.461, "alpha": 96.8, "beta": 91.14, "gamma": 102.33}, "sites": [["P", "2i", 0.0569, 0.106, 0.175], ["Se", "2i", 0.4727, 0.9103, 0.2478], ["Cl", "2i", 0.1727, 0.3437, 0.3335]]}}, "values": {"formation_energy_eV_per_atom": -0.373, "energy_above_hull_meV_per_atom": 54, "cohesive_energy_eV_per_atom": 2.89, "band_gap_eV": 2.03, "gap_is_direct": false, "least_direct_gap_eV": 2.11, "density_g_per_cm3": 3.05, "volume_Å3_per_atom": 26.38, "magnetic_order": "none", "dimensions_of_bonding": 1, "is_polar": false, "nearest_neighbours_Å": {"P–Cl": 2.07, "P–Se": 2.3}, "neighbours": {"P": "1 Cl at 2.07 Å and 2 Se at 2.30 Å", "Se": "2 P at 2.30 Å (93° apart)", "Cl": "1 P at 2.07 Å"}, "lowest_mixture_of_other_formulas": [{"formula": "P2Se3", "space_group": "P2_1/c", "share_of_atoms": 0.556, "formation_energy_eV_per_atom": -0.069, "structure_is_by_analogy": true}, {"formula": "PCl3", "space_group": "P2_12_12_1", "share_of_atoms": 0.444, "formation_energy_eV_per_atom": -0.875, "structure_is_by_analogy": true}], "energy_above_that_mixture_meV_per_atom": 54, "lower_form_from_a_second_start": {"space_group": "P2_1/m", "cell": {"a": 6.14, "b": 3.34, "c": 7.729, "beta": 104.84}, "sites": [["P", "2e", 0.2412, 0.25, 0.1341], ["Se", "2e", 0.5024, 0.25, 0.7562], ["Cl", "2e", 0.0476, 0.25, 0.3196]]}}, "notes_on_the_results": {"notes": ["The crystal's relaxation began in space group P-1 with 6 atoms in the primitive cell, and ended within 0.03 Å of the higher symmetry of space group C2/m.", "Through its 2 Se and 1 Cl, P shares corners with 2 P (P–Se–P 93°).", "The strongest bonds, judged by their lengths, form chains, and the shortest contact between those is P–P at 3.25 Å.", "Started from a learned potential's guess instead, DFT relaxes the crystal into another form, with space group P2_1/m and 25.53 Å³ per atom, which is 17 meV per atom lower, and which the energy above the hull doesn't count.", "Neighbours in that form: P has 1 Cl at 2.08 Å and 2 Se at 2.30 Å. Se has 2 P at 2.30 Å (93° apart). Cl has 1 P at 2.08 Å.", "In that form the strongest bonds, judged by their lengths, form chains, and the shortest contact between those is Cl–Cl at 3.43 Å.", "The other values and the later notes are of the crystal, and not of that form.", "The formation energy is relative to black P (measured enthalpies usually start from red P or else from white P, which lies higher), trigonal Se and Cl₂ molecules.", "Another structure of this formula, one built by analogy with a form of BiSeCl, in space group Pnma, lies 100 meV per atom above the crystal.", "No moments survive from a start with parallel spins.", "The band gap is indirect, from a point near k = (0.77, 0.02, −0.38) to the zone-boundary point k = (0, 0, 0.5). The least direct gap lies at a point near k = (0.81, 0, −0.47). Here k is in the reciprocal axes of the conventional cell."]}, "run_times": {"relaxation_and_ground_state": ["The learned potential PET-MAD, first guess at the structure, which DFT may not use (6 atoms): 12 s on 4 vCPUs (AMD EPYC).", "r²SCAN+rVV10 single point, 2 runs (6 atoms, 48 k-points, spin-polarised): 19 to 21 s each on 4 vCPUs (Intel Xeon).", "r²SCAN+rVV10 relaxation, 5 runs (6 atoms): from 9 s (72 k-points, 5 steps) to 36 s (260 k-points, 6 steps) on 16 vCPUs (Intel Xeon), summing to 92 s.", "r²SCAN+rVV10 relaxation, 4 runs (6 atoms): from 15 s (36 k-points, 2 steps) to 27 s (36 k-points, 11 steps) on 4 vCPUs (Intel Xeon), summing to 86 s.", "r²SCAN+rVV10 single point with band energies (6 atoms, 56 k-points, bands at 209 k-points): 6 s on 16 vCPUs (Intel Xeon).", "r²SCAN+rVV10 single point with band energies, 2 runs (6 atoms, 56 k-points): 11 s (bands at 30 k-points) and 16 s (bands at 59 k-points) on 4 vCPUs (Intel Xeon).", "Together these used 37 vCPU-minutes."]}}